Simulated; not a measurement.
{"formula": "Co2TiAl", "space_group": "Fm-3m", "property": "relaxed structure and ground state", "method": {"name": "RPBE", "program": "dft", "in_general": "The crystal is relaxed with density functional theory in a plane-wave PAW code, using RPBE, a GGA functional, with spin. DFT starts from a learned potential's guess (PET-MAD or PET-OMat) where that lies near the starting structure, and from the starting structure too where the guess goes far. A few collinear magnetic orders are tried wherever a moment survives, and the relaxation keeps the starting symmetry unless such an order lowers it. All this is at 0 K, for perfectly ordered crystals, without zero-point energy, spin–orbit coupling, a Hubbard U or long-range dispersion forces."}, "values": {"volume_Å3_per_atom": 12.7, "density_g_per_cm3": 6.3, "formation_energy_eV_per_atom": -0.592, "band_gap_eV": 0.0, "magnetic_order": "ferromagnetic", "net_spin_moment_μB_per_formula_unit": 1.0, "largest_atomic_spin_moment_μB": 0.66}, "structure": {"cell": {"a": 5.879}, "sites": [["Co", "8c", 0.25, 0.25, 0.25], ["Ti", "4a", 0, 0, 0], ["Al", "4b", 0.5, 0.5, 0.5]], "relaxed_in": "RPBE", "starting_structure": "a calculated one from the Materials Project", "before_relaxation": {"space_group": "Fm-3m", "cell": {"a": 5.799}, "sites": [["Co", "8c", 0.25, 0.25, 0.25], ["Ti", "4a", 0, 0, 0], ["Al", "4b", 0.5, 0.5, 0.5]]}}, "notes_on_the_results": {"notes": ["Relaxed Co₂TiAl: space group Fm-3m, 4 atoms in the primitive cell, 12.70 Å³ per atom, 6.30 g/cm³", "Neighbours: Co has 4 Al at 2.55 Å, 4 Ti at 2.55 Å and 6 Co at 2.94 Å. Ti has 8 Co at 2.55 Å and 6 Al at 2.94 Å. Al has 8 Co at 2.55 Å and 6 Ti at 2.94 Å.", "Formation energy: −0.592 eV per atom, from ferromagnetic hcp Co (space group P6_3/mmc), hcp Ti (space group P6_3/mmc) and fcc Al (space group Fm-3m).", "Magnetism: ferromagnetic, with a net moment of 1.00 μB per formula unit (μ₀M = 0.229 T). The moments within atomic spheres, whose radii are about 0.4 of each atom's shortest bond and so grow with it, are Co 0.66, Ti −0.15 μB.", "This is the lowest state found from eight collinear starts. On the structure relaxed from parallel spins, rougher runs with fewer k-points give the states these energies in meV per Co, by the share of Co–Co pairs that are opposed: parallel, 0; 1/3 at 2.94 Å, +6.7; 1/6 at 2.94 Å, +11.8; 2/3 at 2.94 Å (0.4 μB on Co), +34. With each relaxed and with the full k-points, the best other state lies 9.9 meV per Co higher. The list leaves out the state without moments, which lies at +48.", "Band gap (RPBE): none, so it is a metal. The density of states at the Fermi level, averaged over about 0.1 eV, is 0.35 per eV per atom. Its spin polarisation is 100%, in favour of the majority spin. It is a half-metal: the minority spin has a gap of 0.47 eV, with the Fermi level 0.23 eV above the gap's lower edge."]}, "run_times": {"this_calculation": ["RPBE single point, 8 runs: from 3 s (4 atoms, 6×6×6 k-mesh, spin-polarised) to 16 s (8 atoms, 2,048 k-points, spin-polarised) on 4 vCPUs, summing to 57 s.", "RPBE single point (16 atoms, 1,024 k-points, spin-polarised): 14 s on 16 vCPUs (AMD EPYC).", "RPBE relaxation, 3 runs (spin-polarised): from 9 s (4 atoms, 16×16×16 k-mesh, 4 steps) to 42 s (8 atoms, 392 k-points, 6 steps) on 4 vCPUs, summing to 69 s.", "RPBE relaxation, 3 runs (spin-polarised): from 12 s (8 atoms, 2,048 k-points, 5 steps) to 29 s (16 atoms, 1,024 k-points, 4 steps) on 16 vCPUs (AMD EPYC), summing to 55 s.", "RPBE single point, 4 runs (spin-polarised, light settings): from 4 s (4 atoms, 9×9×9 k-mesh) to 13 s (8 atoms, 432 k-points) on 4 vCPUs, summing to 30 s.", "RPBE single point with band energies, 2 runs (4 atoms, 16×16×16 k-mesh, spin-polarised): 20 s (bands at 5 k-points) and 21 s (bands at 145 k-points) on 4 vCPUs (Intel Xeon).", "Together these used 32 vCPU-minutes."]}}